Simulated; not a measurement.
{"series": "Ions by the loss of NMe2 from Sn(tBu)(NMe2)ₙ, in the gas", "what_changes": "the number of NMe2 ligands, n", "about": "These values are gathered from the members' own records, and the series may have further members that aren't given here. A pair of members is compared in the methods that have both. The methods disagree on it if two put it in opposite orders, each by more than any stated margin, and it's otherwise too close to tell if one is within that margin. Signs are counted likewise. A percentage is null where the mean size is within the margin. Agreement between methods doesn't show that they're right.", "quantities": [{"quantity": "the threshold at 0 K of dissociative attachment, with the electron on what is lost, in eV", "methods_and_checks": ["A threshold is the least energy that an electron has to bring for the parts at rest, with no barrier or resonance calculated, and a negative one means that the step gives out energy. Single points in PySCF, in a triple-zeta basis with diffuse functions (quadruple zeta for CCSD(T)), on ωB97X-D3(BJ) structures, with a shared spin–orbit shift and, unless the value is vertical, zero-point energy. A member may never have been made. Each ion has the lowest form that any start reached. Other isomers weren't searched for, and may lie lower. Thresholds of attachment aren't checked against measurements."], "members": [{"member": "e⁻ + Sn(tBu)(NMe2) → Sn(tBu) + NMe2⁻", "ωB97M-V": 2.16, "PBE0-D3(BJ)": 2.14, "r²SCAN-D4": 2.1, "B2GP-PLYP-D3(BJ)": 2.26}, {"member": "e⁻ + Sn(tBu)(NMe2)2 → Sn(tBu)(NMe2) + NMe2⁻", "ωB97M-V": 0.73, "PBE0-D3(BJ)": 0.78, "r²SCAN-D4": 0.79, "B2GP-PLYP-D3(BJ)": 0.71}, {"member": "e⁻ + Sn(tBu)(NMe2)3 → Sn(tBu)(NMe2)2 + NMe2⁻", "ωB97M-V": 2.02, "PBE0-D3(BJ)": 1.89, "r²SCAN-D4": 1.62, "B2GP-PLYP-D3(BJ)": 2.03}], "agreement": {"margin": 0.05, "all methods": {"on_each_member's_sign": {"agree": 3, "disagree": 0}, "on_each_pair's_order": {"agree": 3, "disagree": 0}}, "PBE0-D3(BJ) against ωB97M-V": {"on_each_member's_sign": {"agree": 3, "disagree": 0}, "on_each_pair's_order": {"agree": 3, "disagree": 0}, "mean_difference": -0.0333, "mean_absolute_difference_as_percent_of_the_mean_size": 4.1, "mean_absolute_difference_in_changes_between_members_as_percent_of_their_mean_size": 12.6}, "r²SCAN-D4 against ωB97M-V": {"on_each_member's_sign": {"agree": 3, "disagree": 0}, "on_each_pair's_order": {"agree": 3, "disagree": 0}, "mean_difference": -0.133, "mean_absolute_difference_as_percent_of_the_mean_size": 10.6, "mean_absolute_difference_in_changes_between_members_as_percent_of_their_mean_size": 32.2}, "B2GP-PLYP-D3(BJ) against ωB97M-V": {"on_each_member's_sign": {"agree": 3, "disagree": 0}, "on_each_pair's_order": {"agree": 3, "disagree": 0}, "mean_difference": 0.03, "mean_absolute_difference_as_percent_of_the_mean_size": 2.6, "mean_absolute_difference_in_changes_between_members_as_percent_of_their_mean_size": 8.4}}}, {"quantity": "the threshold at 0 K of dissociative ionisation, in eV", "methods_and_checks": ["A threshold is the least energy that an electron has to bring for the parts at rest, with no barrier or resonance calculated, and a negative one means that the step gives out energy. Single points in PySCF, in a triple-zeta basis with diffuse functions (quadruple zeta for CCSD(T)), on ωB97X-D3(BJ) structures, with a shared spin–orbit shift and, unless the value is vertical, zero-point energy. A member may never have been made. Each ion has the lowest form that any start reached. Other isomers weren't searched for, and may lie lower. The check that follows covers only the members that are marked as within it. On 16 measured thresholds of dissociative ionisation (of halomethanes, three hydrides and three carbonyls), ωB97M-V is off by a mean of 0.25 eV (2.1%), which passes the limit of 3% that was set beforehand, as do its trends."], "members": [{"member": "e⁻ + Sn(tBu)(NMe2) → Sn(tBu)⁺ + NMe2 + 2 e⁻", "ωB97M-V": 9.1, "PBE0-D3(BJ)": 9.02, "r²SCAN-D4": 9.05, "B2GP-PLYP-D3(BJ)": 9.2}, {"member": "e⁻ + Sn(tBu)(NMe2)2 → Sn(tBu)(NMe2)⁺ + NMe2 + 2 e⁻", "ωB97M-V": 8.19, "PBE0-D3(BJ)": 7.99, "r²SCAN-D4": 7.92, "B2GP-PLYP-D3(BJ)": 8.1}, {"member": "e⁻ + Sn(tBu)(NMe2)3 → Sn(tBu)(NMe2)2⁺ + NMe2 + 2 e⁻", "ωB97M-V": 8.44, "PBE0-D3(BJ)": 8.22, "r²SCAN-D4": 8.08, "B2GP-PLYP-D3(BJ)": 8.34}], "agreement": {"margin": 0.05, "all methods": {"on_each_member's_sign": {"agree": 3, "disagree": 0}, "on_each_pair's_order": {"agree": 3, "disagree": 0}}, "PBE0-D3(BJ) against ωB97M-V": {"on_each_member's_sign": {"agree": 3, "disagree": 0}, "on_each_pair's_order": {"agree": 3, "disagree": 0}, "mean_difference": -0.167, "mean_absolute_difference_as_percent_of_the_mean_size": 1.9, "mean_absolute_difference_in_changes_between_members_as_percent_of_their_mean_size": 15.4}, "r²SCAN-D4 against ωB97M-V": {"on_each_member's_sign": {"agree": 3, "disagree": 0}, "on_each_pair's_order": {"agree": 3, "disagree": 0}, "mean_difference": -0.227, "mean_absolute_difference_as_percent_of_the_mean_size": 2.6, "mean_absolute_difference_in_changes_between_members_as_percent_of_their_mean_size": 34.1}, "B2GP-PLYP-D3(BJ) against ωB97M-V": {"on_each_member's_sign": {"agree": 3, "disagree": 0}, "on_each_pair's_order": {"agree": 3, "disagree": 0}, "mean_difference": -0.03, "mean_absolute_difference_as_percent_of_the_mean_size": 1.1, "mean_absolute_difference_in_changes_between_members_as_percent_of_their_mean_size": 22.0}}}, {"quantity": "the threshold at 0 K of dissociative attachment, with the electron on what remains, in eV", "methods_and_checks": ["A threshold is the least energy that an electron has to bring for the parts at rest, with no barrier or resonance calculated, and a negative one means that the step gives out energy. Single points in PySCF, in a triple-zeta basis with diffuse functions (quadruple zeta for CCSD(T)), on ωB97X-D3(BJ) structures, with a shared spin–orbit shift and, unless the value is vertical, zero-point energy. A member may never have been made. Each ion has the lowest form that any start reached. Other isomers weren't searched for, and may lie lower. Thresholds of attachment aren't checked against measurements."], "members": [{"member": "e⁻ + Sn(tBu)(NMe2) → Sn(tBu)⁻ + NMe2", "ωB97M-V": 1.62, "PBE0-D3(BJ)": 1.43, "r²SCAN-D4": 1.27, "B2GP-PLYP-D3(BJ)": 1.7}, {"member": "e⁻ + Sn(tBu)(NMe2)2 → Sn(tBu)(NMe2)⁻ + NMe2", "ωB97M-V": 0.55, "PBE0-D3(BJ)": 0.5, "r²SCAN-D4": 0.43, "B2GP-PLYP-D3(BJ)": 0.59}, {"member": "e⁻ + Sn(tBu)(NMe2)3 → Sn(tBu)(NMe2)2⁻ + NMe2", "ωB97M-V": 0.44, "PBE0-D3(BJ)": 0.4, "r²SCAN-D4": 0.14, "B2GP-PLYP-D3(BJ)": 0.51}], "agreement": {"margin": 0.05, "all methods": {"on_each_member's_sign": {"agree": 3, "disagree": 0}, "on_each_pair's_order": {"agree": 3, "disagree": 0}}, "PBE0-D3(BJ) against ωB97M-V": {"on_each_member's_sign": {"agree": 3, "disagree": 0}, "on_each_pair's_order": {"agree": 3, "disagree": 0}, "mean_difference": -0.0933, "mean_absolute_difference_as_percent_of_the_mean_size": 10.7, "mean_absolute_difference_in_changes_between_members_as_percent_of_their_mean_size": 12.7}, "r²SCAN-D4 against ωB97M-V": {"on_each_member's_sign": {"agree": 3, "disagree": 0}, "on_each_pair's_order": {"agree": 3, "disagree": 0}, "mean_difference": -0.257, "mean_absolute_difference_as_percent_of_the_mean_size": 29.5, "mean_absolute_difference_in_changes_between_members_as_percent_of_their_mean_size": 19.5}, "B2GP-PLYP-D3(BJ) against ωB97M-V": {"on_each_member's_sign": {"agree": 3, "disagree": 0}, "on_each_pair's_order": {"agree": 3, "disagree": 0}, "mean_difference": 0.0633, "mean_absolute_difference_as_percent_of_the_mean_size": 7.3, "mean_absolute_difference_in_changes_between_members_as_percent_of_their_mean_size": 3.4}}}]}